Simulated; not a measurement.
{"formula": "Ag4TeSe2", "space_group": "P1", "property": "refractive index and optical absorption", "method": {"name": "r²SCAN by independent particles, moved to HSE06's gap, without excitons, local fields, phonons or spin–orbit coupling", "program": "dft", "known_error": "In our tests on 54 crystals with direct gaps over 1.2 eV, it missed the refractive index measured below the gap by 3% on average, while Abbe numbers were about a quarter too high, and absorption near the edge was often only half the measured."}, "notes": ["Local fields, which are strong in a molecule or a molecular ion, would lower the index most along its bonds, and can halve the birefringence. If p, d or f levels of Te form a band edge, spin–orbit coupling mixes them, which can brighten a weak or forbidden transition, though not one that parity forbids, and can shrink the spread between polarisations.", "The onsets share the error of HSE06's gap. In our tests on 80 compounds of Cu or Ag, HSE06 missed the measured gap by 0.35 eV on average, and was usually too narrow.", "Coordinates of k are in the reciprocal axes of the conventional cell.", "The remaining notes are on the crystal's structure and ground state.", "r²SCAN puts Cu's and Ag's filled d levels too high, so such a compound's gap is typically 0.6 to 1.1 eV too narrow, and can close."], "caution": "Some of these results are doubtful; see the notes after them.", "structure": {"cell": {"a": 6.46, "b": 6.595, "c": 8.946, "alpha": 114.91, "beta": 102.19, "gamma": 96.98}, "sites": [["Ag", "1a", 0, 0, 0], ["Ag", "1a", -0.0071, 0.1, 0.4292], ["Ag", "1a", -0.0212, 0.4931, 0.95], ["Ag", "1a", 0.07, 0.7106, 0.5234], ["Ag", "1a", 0.4442, 0.1371, 0.015], ["Ag", "1a", 0.5738, 0.6783, 0.8813], ["Ag", "1a", 0.2891, 0.5231, 0.2554], ["Ag", "1a", 0.6822, 0.3515, 0.5845], ["Te", "1a", 0.4405, 0.0752, 0.693], ["Te", "1a", 0.6134, 0.7846, 0.2157], ["Se", "1a", 0.138, 0.4796, 0.7135], ["Se", "1a", 0.3194, 0.1352, 0.2755], ["Se", "1a", 0.7409, 0.8278, 0.6916], ["Se", "1a", 0.8514, 0.4545, 0.1899]], "relaxed_in": "r²SCAN", "starting_structure": "a calculated one from the Alexandria database"}, "values": {"refractive_index_at_long_wavelengths": 3.6, "electronic_permittivity": 12.9, "refractive_index_at_589_nm": 3.6, "refractive_index_at_589_nm_by_polarisation": {"at 33° from b": 4.01, "nearly perpendicular to the ab plane": 3.52, "at 41° from a": 3.61}, "birefringence_at_long_wavelengths": 1.16, "birefringence_at_589_nm": 0.496, "abbe_number": null, "onset_of_direct_absorption_at_1_per_μm_eV": 1.14, "onset_above_band_gap_eV": 0.28, "onset_of_direct_absorption_at_10_per_μm_eV": 1.44, "direct_absorption_at_589_nm_per_μm": 36, "efficiency_of_an_ideal_solar_cell_0.5_μm_thick_by_direct_absorption_percent": 22.9}, "ground_state": {"method": "r²SCAN", "program": "dft", "energy_above_hull_meV_per_atom": 38, "magnetic_order": "none"}, "notes_on_the_results": {"notes": ["Every transition is moved up by 0.38 eV, which makes the least direct gap 1.03 eV, as in HSE06. The band gap in HSE06 is 0.86 eV, and without phonons nothing is absorbed between the two.", "The transition across r²SCAN's least direct gap, at a point near k = (0.28, −0.27, 0.06), is weak: its Kane energy 2|p|²/m is 0.54 eV, as a mean over polarisations. The first transition at that point whose mean Kane energy is 1 eV or more lies 0.52 eV higher.", "Some polarisation reaches 1 per μm at 1.06 eV, and at 1.36 eV all of them do, a spread of 0.30 eV. The first polarisation lies at 30° from a and the last at 25° from c, 89° apart.", "Up to 8 eV, the mean ε₂, smoothed by 0.1 eV, has peaks of 13 at 2.0 eV and 12 at 3.5 eV.", "Light of 589 nm lies above the direct gap, so the index there is the real part of a complex one, which we haven't tested and which can change fast with the wavelength. The mean index doesn't rise from 656 nm to 486, where it is 4.24 and 3.46, so it has no Abbe number.", "Sunlight (AM1.5G) offers 52.1 mA/cm² above the band gap of 0.86 eV, of which a film 500 nm thick on a mirror, with no reflection at its front, absorbs 43.3 by direct transitions. With only the radiative loss of a perfect absorber with that gap, a film's efficiency would be 22.9%.", "Spin–orbit coupling, which is left out, narrows the least direct gap by 0.06 eV, and may move the onsets by as much.", "The remaining notes are on the crystal's structure and ground state.", "The crystal's relaxation moved far from the starting structure."]}, "run_times": {"this_property": ["HSE06 single point with band energies (14 atoms, 48 k-points, bands at 8 k-points): 71 s on 32 vCPUs (AMD EPYC).", "HSE06 single point (14 atoms, 48 k-points): 3.7 min on 32 vCPUs (AMD EPYC).", "r²SCAN single point with independent-particle optics (14 atoms, 112 k-points, 185 bands, k·p interpolation between the k-points): 50 s on 16 vCPUs (AMD EPYC).", "r²SCAN single point with independent-particle optics (14 atoms, 112 k-points, 1 k-point for the optics, 21 empty bands): 28 s on 16 vCPUs (AMD EPYC).", "Together these used 3.0 vCPU-hours."]}}